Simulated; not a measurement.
{"formula": "Cr3Ga", "space_group": "Fm-3m", "property": "relaxed structure and formation energy", "method": {"name": "r²SCAN", "program": "dft", "known_error": "On magnetic metals in our tests, it missed measured formation enthalpies by 0.08 eV per atom and volumes by 2% on average. Its competing phases and elements may have used any of our builds. Put on one zero, their energies agreed within 0.13 meV per atom in nine of ten, but about one magnetic run in fifty ended in another state."}, "notes": ["A learned potential took the relaxation's first steps, and DFT finished it. No distortion of lower symmetry was looked for, except any that an order of spins or orbitals brings, so the crystal may be unstable against one.", "The hull is built from a list of measured and predicted phases of these elements, in the same method. Most of those were relaxed by a learned potential and then loosely by DFT, which in a few left the potential's cell as it was.", "In our tests the cohesive energies of 22 transition metals missed by 0.4 eV per atom on average, and a compound carries its elements' errors in proportion.", "The states at the Fermi level are averaged over about 0.1 eV.", "A label such as Cr1 counts that element's sites, in the structure's order.", "r²SCAN puts the magnetic metals Cr, Fe and Co too low in energy beside many of their compounds, so one that has been made can seem unstable, most of all where that element is among its competing phases. In our tests, the formation energies of CoSb, Co₂P, Zr₂Co, HfCo₂, FeGe, FeSi and Cr₃Si lay about 0.1 to 0.2 eV per atom above measured ones, but those of Pt's alloys with Cr or Fe (CrPt₃, FePt, FePt₃ and Fe₃Pt) lay about as far below.", "r²SCAN can give a metal moments that are too large, or that the real one lacks, and can choose the wrong order.", "r²SCAN's large moments on Cr made several metals' volumes over 5% too large in our tests."], "structure": {"cell": {"a": 6.009}, "sites": [["Cr", "4a", 0, 0, 0], ["Cr", "8c", 0.25, 0.25, 0.25], ["Ga", "4b", 0.5, 0.5, 0.5]], "relaxed_in": "r²SCAN", "before_relaxation": {"source": "a calculated one from the Alexandria database", "space_group": "Fm-3m", "cell": {"a": 5.921}, "sites": [["Cr", "4a", 0, 0, 0], ["Cr", "8c", 0.25, 0.25, 0.25], ["Ga", "4b", 0.5, 0.5, 0.5]]}}, "values": {"formation_energy_eV_per_atom": -0.052, "energy_above_hull_meV_per_atom": 21, "cohesive_energy_eV_per_atom": 3.38, "band_gap_eV": 0.0, "states_at_fermi_level_per_eV_per_atom": 0.16, "unenhanced_sommerfeld_coefficient_mJ_per_K2_per_mol_of_atoms": 0.37, "density_g_per_cm3": 6.91, "volume_Å3_per_atom": 13.56, "magnetic_order": "ferrimagnetic", "kind_of_order_is_decided_in_this_method": true, "net_moment_μB_per_formula_unit": 2.98, "dimensions_of_bonding": 3, "is_polar": false, "nearest_neighbours_Å": {"Cr–Cr": 2.6, "Cr–Ga": 2.6}, "neighbours": {"Cr1": "8 Cr at 2.60 Å and 6 Ga at 3.00 Å", "Cr2": "10 Cr (4 at 2.60 and 6 at 3.00 Å) and 4 Ga at 2.60 Å", "Ga": "14 Cr (8 at 2.60 and 6 at 3.00 Å)"}, "lowest_mixture_of_other_formulas": [{"formula": "Cr4Ga", "space_group": "I4/m", "share_of_atoms": 0.833, "formation_energy_eV_per_atom": -0.062, "structure_is_from": "Alexandria"}, {"formula": "CrGa", "space_group": "P4/mmm", "share_of_atoms": 0.167, "formation_energy_eV_per_atom": -0.126, "structure_is_by_analogy": true}], "energy_above_that_mixture_meV_per_atom": 21}, "measured": ["Measured on Cr3Ga (Pm-3n): formation enthalpy -47.1 kJ/mol (give or take 0.019, by high-temperature direct synthesis calorimetry).", "Measured on Cr3Ga (Pm-3n): formation enthalpy -47.2 kJ/mol (powder, 298 K, direct synthesis calorimetry).", "Measured on Cr3Ga (Pm-3n): volume 12.58 Å³/atom (diffraction)."], "notes_on_the_results": {"notes": ["The formation energy is relative to antiferromagnetic bcc Cr and α-Ga.", "Another structure of this formula, a measured one (COD 1524415) in space group Pm-3n, lies 45 meV per atom above the crystal.", "It has no gap, as the valence and conduction bands overlap, by at least 0.49 eV."]}, "run_times": {"relaxation_and_ground_state": ["The learned potential PET-OMat, first guess at the structure, which DFT may not use (4 atoms): 7 s on 4 vCPUs (AMD EPYC).", "r²SCAN single point (4 atoms, 6×6×6 k-mesh, spin-polarised): 9 s on 4 vCPUs (Intel Xeon).", "r²SCAN relaxation (4 atoms, 9×9×9 k-mesh, spin-polarised, 8 steps): 11 s on 4 vCPUs (AMD EPYC).", "r²SCAN relaxation, 2 runs (spin-polarised): 10 s (8 atoms, 392 k-points, 7 steps) and 12 s (4 atoms, 16×16×16 k-mesh, 5 steps) on 16 vCPUs (Intel Xeon).", "r²SCAN single point, 9 runs (light settings): from 4 s (4 atoms, 9×9×9 k-mesh) to 14 s (8 atoms, 432 k-points, spin-polarised) on 4 vCPUs (AMD EPYC), summing to 66 s.", "r²SCAN single point (8 atoms, 864 k-points, spin-polarised): 13 s on 16 vCPUs (Intel Xeon).", "r²SCAN single point with band energies, 2 runs (4 atoms, 16×16×16 k-mesh, spin-polarised): 13 s (bands at 5 k-points) and 15 s (bands at 145 k-points) on 4 vCPUs (Intel Xeon).", "r²SCAN single point with band energies (4 atoms, 16×16×16 k-mesh, bands at 413 k-points, spin-polarised): 8 s on 16 vCPUs (Intel Xeon).", "Together these used 20 vCPU-minutes."]}}